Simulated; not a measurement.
{"formula": "K7O2Cl3", "space_group": "I4/mmm", "property": "relaxed structure and formation energy", "method": {"name": "r²SCAN+rVV10", "program": "dft", "known_error": "On compounds with a large volume per atom in our tests, it missed measured formation enthalpies by 0.06 eV per atom and volumes by 1.7% on average. Its competing phases and elements may have used any of our builds. Put on one zero, their energies agreed within 0.13 meV per atom in nine of ten, but about one magnetic run in fifty ended in another state."}, "notes": ["A learned potential took the relaxation's first steps, and DFT finished it. No distortion of lower symmetry was looked for, except any that an order of spins or orbitals brings, so the crystal may be unstable against one.", "The hull is built from a list of measured and predicted phases of these elements, in the same method. Most of those were relaxed by a learned potential and then loosely by DFT, which in a few left the potential's cell as it was.", "A label such as K1 counts that element's sites, in the structure's order.", "The formation energy is relative to bcc K, O₂ molecules and Cl₂ molecules.", "Our list of phases has no other structure of this formula, so none was compared.", "The gap in r²SCAN+rVV10 is typically 20 to 30% too narrow, by our tests."], "values": {"formation_energy_eV_per_atom": -1.716, "energy_above_hull_meV_per_atom": 36, "cohesive_energy_eV_per_atom": 3.06, "band_gap_eV": 1.27, "gap_is_direct": true, "least_direct_gap_eV": 1.27, "density_g_per_cm3": 2.07, "volume_Å3_per_atom": 27.6, "magnetic_order": "none", "dimensions_of_bonding": 3, "is_polar": false, "nearest_neighbours_Å": {"K–O": 2.49, "K–Cl": 3.12}, "neighbours": {"K1": "2 O at 2.58 Å (180° apart), 8 K at 3.56 Å and 4 Cl at 3.58 Å [KO₂Cl₄ octahedron, uneven bonds]", "K2": "1 O at 2.49 Å, 5 Cl (1 at 3.12 and 4 at 3.60 Å) and 4 K at 3.61 Å [KOCl₅ octahedron, uneven bonds, angles 84 to 96°]", "K3": "2 O at 2.54 Å (176° apart), 4 Cl (2 at 3.36 and 2 at 3.56 Å) and 8 K (2 at 3.56, 4 at 3.58 and 2 at 3.61 Å) [KO₂Cl₄ octahedron, uneven bonds, angles 86 to 98°]", "O": "6 K (1 at 2.49, 4 at 2.54 and 1 at 2.58 Å)", "Cl1": "12 K (8 at 3.56 and 4 at 3.58 Å)", "Cl2": "9 K (1 at 3.12, 4 at 3.36 and 4 at 3.60 Å)"}, "lowest_mixture_of_other_formulas": [{"formula": "KCl", "space_group": "Fm-3m", "share_of_atoms": 0.5, "formation_energy_eV_per_atom": -2.288, "structure_is_from": "the Materials Project"}, {"formula": "K2O", "space_group": "Fm-3m", "share_of_atoms": 0.5, "formation_energy_eV_per_atom": -1.214, "structure_is_from": "the Materials Project"}], "energy_above_that_mixture_meV_per_atom": 36}, "structure": {"cell": {"a": 5.069, "c": 25.783}, "sites": [["K", "2a", 0, 0, 0], ["K", "4e", 0, 0, 0.1964], ["K", "8g", 0, 0.5, 0.0969], ["O", "4e", 0, 0, 0.0999], ["Cl", "2b", 0, 0, 0.5], ["Cl", "4e", 0, 0, 0.3176]], "relaxed_in": "r²SCAN+rVV10", "before_relaxation": {"source": "a calculated one from the Alexandria database", "space_group": "I4/mmm", "cell": {"a": 5.195, "c": 26.404}, "sites": [["K", "2a", 0, 0, 0], ["K", "4e", 0, 0, 0.196], ["K", "8g", 0, 0.5, 0.0979], ["O", "4e", 0, 0, 0.0999], ["Cl", "2b", 0, 0, 0.5], ["Cl", "4e", 0, 0, 0.316]]}}, "notes_on_the_results": {"notes": ["The relaxed crystal is itself among the listed phases, one from Alexandria.", "No moments survive from a start with parallel spins.", "The band gap is direct, at Γ."]}, "run_times": {"relaxation_and_ground_state": ["The learned potential PET-MAD, first guess at the structure, which DFT may not use (12 atoms): 12 s on 4 vCPUs (AMD EPYC).", "r²SCAN+rVV10 single point (12 atoms, 25 k-points, spin-polarised): 9 s on 4 vCPUs (Intel Xeon 6975P-C).", "r²SCAN+rVV10 relaxation (12 atoms, 25 k-points, 6 steps): 13 s on 4 vCPUs (Intel Xeon 6975P-C).", "r²SCAN+rVV10 relaxation (12 atoms, 128 k-points, 2 steps): 5 s on 16 vCPUs (Intel Xeon).", "r²SCAN+rVV10 single point with band energies, 4 runs (12 atoms, 25 k-points): from 3 s (bands at 4 k-points) to 22 s (bands at 49 k-points) on 4 vCPUs, summing to 37 s.", "Together these used 6.1 vCPU-minutes."]}}